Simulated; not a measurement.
{"formula": "Sr3Al2Ge4", "space_group": "C2/m", "property": "vacancy", "of": {"defect": "Ge vacancy", "site": ["Ge", "4i", 0.2882, 0, 0.9444], "charge": 0}, "method": {"name": "r²SCAN supercell, relaxed in a fixed cell", "program": "dft", "known_error": "In 25 pure metals the vacancy's energy was 0.3 eV from the measured one on average and up to 1.1 eV off; no alloy or metallic compound was checked, and of magnetic compounds only two oxides, whose O vacancies were 0.3 and 0.9 eV too high."}, "notes": ["It is in a supercell of 72 atoms that repeats every 12.2 Å.", "In the compound the chemical potential of Ge is at most its element's, and wherever it is lower, the vacancy costs less by as much.", "An element's sites are numbered in the order in which the structure lists them."], "caution": "The crystal's structure or ground state is in some doubt; see the notes after the results.", "structure": {"cell": {"a": 12.732, "b": 4.176, "c": 8.881, "beta": 110.5}, "sites": [["Sr", "2a", 0, 0, 0], ["Sr", "4i", 0.3951, 0, 0.3137], ["Al", "4i", 0.2946, 0, 0.6492], ["Ge", "4i", 0.1077, 0, 0.3912], ["Ge", "4i", 0.2882, 0, 0.9444]], "relaxed_in": "r²SCAN", "starting_structure": "a calculated one from the Materials Project"}, "values": {"formation_energy_with_its_atom_put_in_its_element_eV": 1.46, "the_same_with_no_atom_moved_eV": 1.88, "element_as": "Ge (space group Fd-3m)", "change_of_net_moment_muB": 0.0}, "ground_state": {"method": "r²SCAN", "program": "dft", "energy_above_hull_meV_per_atom": 0, "magnetic_order": "none"}, "notes_on_the_results": {"notes": ["Of the sites that DFT relaxed, the cheapest is Ge2.", "Relaxing moves the nearest atoms: 2 Ge by 0.07 Å inwards; 1 Al by 0.36 Å outwards; 1 Sr by 0.15 Å inwards.", "A learned potential (PET-OMat) gave DFT its first guesses, and found no other low minimum by pushing the atoms around this vacancy. From the undistorted crystal, DFT reached the same energy. Also relaxed: Ge1, 1.05 eV higher (its largest move is Al's 0.26 Å). That comparison is only on the relaxation's coarser k-points.", "The remaining notes are on the crystal's structure and ground state.", "The ground state's bands, in r²SCAN, touch or overlap only slightly, and that functional can close a real gap."]}, "run_times": {"this_property": ["The learned potential PET-OMat, relaxations of a supercell with a vacancy (71 atoms, 2 defect positions): 46 s on 16 vCPUs (AMD EPYC).", "r²SCAN relaxation in a fixed cell, 5 runs (9 k-points): from 44 s (72 atoms, 5 steps) to 2.4 min (71 atoms, spin-polarised, 5 steps) on 16 vCPUs (AMD EPYC), summing to 6.1 min.", "r²SCAN single point, 10 runs: from 11 s (9 atoms, 216 k-points) to 2.5 min (71 atoms, 9 k-points, spin-polarised) on 16 vCPUs (AMD EPYC), summing to 11 min.", "r²SCAN single point (9 atoms, 72 k-points): 11 s on 4 vCPUs (AMD EPYC).", "Together these used 4.8 vCPU-hours.", "Its runs, timed or not, include those on the perfect crystal, but not any shared ones behind its element's energy."]}}